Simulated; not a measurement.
{"formula": "C3H7MnNO7", "space_group": "P2_12_12_1", "property": "relaxed structure and formation energy", "method": {"name": "r²SCAN+U+rVV10 (U = 1.7 eV on Mn)", "program": "dft", "known_error": "On molecular and organic crystals with hydrogen in our tests, none with a Hubbard U, it put 14 formation energies 0.1 eV per atom below their measured enthalpies, and made volumes 5% too small, on average. Its competing phases and elements may have used any of our builds. Put on one zero, their energies agreed within 0.13 meV per atom in nine of ten, but about one magnetic run in fifty ended in another state."}, "notes": ["The hull is built from a list of measured and predicted phases of these elements, in the same method. Most of those were relaxed by a learned potential and then loosely by DFT, which in a few left the potential's cell as it was.", "The energies of the metals with a U, and of O₂, F₂ and Cl₂, each have a shift that is fitted to measured formation enthalpies.", "The formation energy leaves out zero-point energy, which matters with so much hydrogen, and in our tests those of compounds rich in N–H bonds lay 0.06 to 0.19 eV per atom below their measured enthalpies.", "An organic compound can lie far above the hull and still keep, since its bonds change only over high barriers.", "The groups are judged by their atoms' distances, and leave out bonds to metals.", "A label such as H1 counts that element's sites, in the structure's order.", "The formation energy is relative to N₂ molecules, H₂ molecules, Mn's fitted energy, graphite and O₂'s fitted energy.", "Our list of phases has no other structure of this formula, so none was compared.", "In our tests on oxides of divalent Mn or Ni, the gap in r²SCAN with a U was mostly too narrow, by up to 1.8 eV.", "r²SCAN+U+rVV10 can choose the wrong magnetic order, or give one to a crystal that really has none."], "values": {"formation_energy_eV_per_atom": -0.945, "energy_above_hull_meV_per_atom": 227, "band_gap_eV": 3.69, "gap_is_direct": true, "least_direct_gap_eV": 3.69, "density_g_per_cm3": 1.9, "volume_Å3_per_atom": 10.32, "magnetic_order": "antiferromagnetic", "kind_of_order_is_decided_in_this_method": true, "net_moment_μB_per_formula_unit": 0.0, "covalent_groups_of_non_metals_per_formula_unit": {"H4NO": 1, "CHO2": 3}, "dimensions_of_bonding": 3, "is_polar": false, "nearest_neighbours_Å": {"H–O": 1.0, "N–H": 1.04, "H–C": 1.1, "C–O": 1.25, "Mn–O": 2.13}, "neighbours": {"N": "3 H (2 at 1.04 and 1 at 1.05 Å) and 1 O at 1.41 Å", "H1, H5 and H7": "1 C at 1.10 to 1.11 Å", "H2 and H3": "1 N at 1.04 Å, facing 1 O at 1.88 to 1.92 Å (N–H···O 162 to 163°)", "H4": "1 N at 1.05 Å, facing 1 O at 1.71 Å (N–H···O 169°)", "H6": "1 O at 1.00 Å, facing 1 O at 1.66 Å (O–H···O 169°)", "Mn": "6 O at 2.13 to 2.23 Å [MnO₆ octahedron, angles 79 to 98°]", "C1, C2 and C3": "1 H at 1.10 to 1.11 Å and 2 O at 1.25 to 1.27 Å (O–C–O 124°)", "O1, O3, O4, O5, O6 and O7": "1 C at 1.25 to 1.27 Å and 1 Mn at 2.13 to 2.23 Å (C–O–Mn 112 to 128°)", "O2": "1 H at 1.00 Å and 1 N at 1.41 Å"}, "lowest_mixture_of_other_formulas": [{"formula": "NH4HCO3", "space_group": "Pccn", "share_of_atoms": 0.526, "formation_energy_eV_per_atom": -0.981, "structure_is_from": "the Materials Project"}, {"formula": "MnCO3", "space_group": "R-3c", "share_of_atoms": 0.263, "formation_energy_eV_per_atom": -1.842, "structure_is_from": "the Materials Project"}, {"formula": "H2O", "space_group": "R-3", "share_of_atoms": 0.158, "formation_energy_eV_per_atom": -1.085, "structure_is_from": "the Materials Project"}, {"formula": "C", "share_of_atoms": 0.053}], "energy_above_that_mixture_meV_per_atom": 227}, "measured": ["Measured at an unlisted temperature: a = 7.812 Å, b = 7.961 Å and c = 13.173 Å (Liu et al., Inorganic Chemistry, 2012; COD 4331345). The relaxed volume is 4.2% smaller. In the measured cell, the relaxed fractional coordinates put the farthest atom 0.55 Å from its measured place.", "Measured: volume 10.78 Å³/atom (293 K, diffraction)."], "structure": {"cell": {"a": 7.762, "b": 7.889, "c": 12.811}, "sites": [["N", "4a", 0.0027, 0.1356, 0.2682], ["H", "4a", 0.02, 0.6454, 0.7068], ["H", "4a", 0.0629, 0.1046, 0.338], ["H", "4a", 0.0858, 0.7321, 0.219], ["H", "4a", 0.0948, 0.174, 0.2132], ["H", "4a", 0.0838, 0.814, 0.0321], ["H", "4a", 0.2005, 0.5343, 0.2894], ["H", "4a", 0.216, 0.665, 0.4847], ["Mn", "4a", 0.0661, 0.9923, 0.588], ["C", "4a", 0.0974, 0.2146, 0.7708], ["C", "4a", 0.191, 0.2993, 0.0461], ["C", "4a", 0.1727, 0.7916, 0.966], ["O", "4a", 0.0425, 0.3595, 0.0438], ["O", "4a", 0.0826, 0.4919, 0.2723], ["O", "4a", 0.1175, 0.3607, 0.8089], ["O", "4a", 0.1351, 0.6797, 0.9008], ["O", "4a", 0.1941, 0.1172, 0.4612], ["O", "4a", 0.2017, 0.1448, 0.7092], ["O", "4a", 0.2433, 0.1975, 0.1156]], "relaxed_in": "r²SCAN+U+rVV10 (U = 1.7 eV on Mn)", "before_relaxation": {"source": "a measured one from the Crystallography Open Database", "space_group": "P2_12_12_1", "cell": {"a": 7.812, "b": 7.961, "c": 13.173}, "sites": [["N", "4a", 0.0023, 0.1468, 0.266], ["H", "4a", 0.0202, 0.6736, 0.7215], ["H", "4a", 0.0548, 0.1269, 0.3247], ["H", "4a", 0.074, 0.7287, 0.2258], ["H", "4a", 0.0791, 0.1775, 0.2197], ["H", "4a", 0.1431, 0.7791, 0.0269], ["H", "4a", 0.1783, 0.5242, 0.2861], ["H", "4a", 0.239, 0.7048, 0.4866], ["Mn", "4a", 0.0534, 0.9946, 0.5854], ["C", "4a", 0.0842, 0.2249, 0.7647], ["C", "4a", 0.1881, 0.2768, 0.0413], ["C", "4a", 0.2069, 0.7722, 0.9674], ["O", "4a", 0.0489, 0.3505, 0.0396], ["O", "4a", 0.0816, 0.5003, 0.2667], ["O", "4a", 0.1145, 0.3601, 0.8085], ["O", "4a", 0.1577, 0.67, 0.9054], ["O", "4a", 0.1688, 0.1317, 0.4616], ["O", "4a", 0.1821, 0.1517, 0.7035], ["O", "4a", 0.2407, 0.18, 0.1093]]}}, "notes_on_the_results": {"notes": ["DFT reaches this structure both by itself and after a learned potential has taken the relaxation's first steps. No distortion of lower symmetry was looked for, except any that an order of spins or orbitals brings, so the crystal may be unstable against one.", "Occupations of the d shells' natural orbitals, out of 1 for each spin, with U = 1.7 eV on Mn: Mn, majority 1.00 × 3, 0.99 × 2 and minority 0.09, 0.08, 0.02 × 3.", "The band gap is direct, at the zone-boundary point k = (0, 0.5, 0). Here k is in the reciprocal axes of the conventional cell."]}, "run_times": {"relaxation_and_ground_state": ["The learned potential PET-OMat, first guess at the structure, which DFT may not use (76 atoms): 25 s on 4 vCPUs (AMD EPYC).", "r²SCAN+U+rVV10 single point, 17 runs (spin-polarised): from 10 s (76 atoms, 18 k-points, light settings) to 77 s (152 atoms, 8 k-points, light settings) on 16 vCPUs, summing to 10 min.", "r²SCAN+U+rVV10 relaxation, 4 runs (76 atoms, spin-polarised): from 75 s (8 k-points, 10 steps) to 3.0 min (75 k-points, 2 steps) on 16 vCPUs (Intel Xeon), summing to 8.3 min.", "r²SCAN+U+rVV10 single point with band energies, 2 runs (76 atoms, 75 k-points, spin-polarised): 98 s (bands at 5 k-points) and 2.8 min (bands at 29 k-points) on 16 vCPUs (Intel Xeon).", "Together these used 6.2 vCPU-hours."]}}